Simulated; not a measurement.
{"series": "Ions by the loss of Me from SnMe₃₋ₙIₙ, in the gas", "what_changes": "the number of Me ligands that I replaces, n", "about": "These values are gathered from the members' own records, and the series may have further members that aren't given here. A pair of members is compared in the methods that have both. The methods disagree on it if two put it in opposite orders, each by more than any stated margin, and it's otherwise too close to tell if one is within that margin. Signs are counted likewise. A percentage is null where the mean size is within the margin. Agreement between methods doesn't show that they're right.", "quantities": [{"quantity": "the threshold at 0 K of dissociative attachment, with the electron on what is lost, in eV", "methods_and_checks": ["A threshold is the least energy that an electron has to bring for the parts at rest, with no barrier or resonance calculated, and a negative one means that the step gives out energy. Single points in PySCF, in a triple-zeta basis with diffuse functions (quadruple zeta for CCSD(T)), on ωB97X-D3(BJ) structures, with a shared spin–orbit shift and, unless the value is vertical, zero-point energy. A member may never have been made. Each ion has the lowest form that any start reached. Other isomers weren't searched for, and may lie lower. Thresholds of attachment aren't checked against measurements."], "members": [{"member": "e⁻ + SnMe3 → SnMe2 + CH3⁻", "ωB97M-V": 1.61, "PBE0-D3(BJ)": 1.76, "r²SCAN-D4": 1.74, "B2GP-PLYP-D3(BJ)": 1.62, "CCSD(T)": 1.58}, {"member": "e⁻ + SnMe2I → SnMeI + CH3⁻", "ωB97M-V": 1.36, "PBE0-D3(BJ)": 1.49, "r²SCAN-D4": 1.47, "B2GP-PLYP-D3(BJ)": 1.35, "CCSD(T)": 1.31}, {"member": "e⁻ + SnMeI2 → SnI2 + CH3⁻", "ωB97M-V": 1.09, "PBE0-D3(BJ)": 1.19, "r²SCAN-D4": 1.16, "B2GP-PLYP-D3(BJ)": 1.04, "CCSD(T)": 1.02}], "agreement": {"margin": 0.05, "all methods": {"on_each_member's_sign": {"agree": 3, "disagree": 0}, "on_each_pair's_order": {"agree": 3, "disagree": 0}}, "PBE0-D3(BJ) against ωB97M-V": {"on_each_member's_sign": {"agree": 3, "disagree": 0}, "on_each_pair's_order": {"agree": 3, "disagree": 0}, "mean_difference": 0.127, "mean_absolute_difference_as_percent_of_the_mean_size": 9.4, "mean_absolute_difference_in_changes_between_members_as_percent_of_their_mean_size": 9.6}, "r²SCAN-D4 against ωB97M-V": {"on_each_member's_sign": {"agree": 3, "disagree": 0}, "on_each_pair's_order": {"agree": 3, "disagree": 0}, "mean_difference": 0.103, "mean_absolute_difference_as_percent_of_the_mean_size": 7.6, "mean_absolute_difference_in_changes_between_members_as_percent_of_their_mean_size": 11.5}, "B2GP-PLYP-D3(BJ) against ωB97M-V": {"on_each_member's_sign": {"agree": 3, "disagree": 0}, "on_each_pair's_order": {"agree": 3, "disagree": 0}, "mean_difference": -0.0167, "mean_absolute_difference_as_percent_of_the_mean_size": 1.7, "mean_absolute_difference_in_changes_between_members_as_percent_of_their_mean_size": 11.5}, "CCSD(T) against ωB97M-V": {"on_each_member's_sign": {"agree": 3, "disagree": 0}, "on_each_pair's_order": {"agree": 3, "disagree": 0}, "mean_difference": -0.05, "mean_absolute_difference_as_percent_of_the_mean_size": 3.7, "mean_absolute_difference_in_changes_between_members_as_percent_of_their_mean_size": 7.7}}}, {"quantity": "the threshold at 0 K of dissociative ionisation, in eV", "methods_and_checks": ["A threshold is the least energy that an electron has to bring for the parts at rest, with no barrier or resonance calculated, and a negative one means that the step gives out energy. Single points in PySCF, in a triple-zeta basis with diffuse functions (quadruple zeta for CCSD(T)), on ωB97X-D3(BJ) structures, with a shared spin–orbit shift and, unless the value is vertical, zero-point energy. A member may never have been made. Each ion has the lowest form that any start reached. Other isomers weren't searched for, and may lie lower. The check that follows covers only the members that are marked as within it. On 16 measured thresholds of dissociative ionisation (of halomethanes, three hydrides and three carbonyls), ωB97M-V is off by a mean of 0.25 eV (2.1%), which passes the limit of 3% that was set beforehand, as do its trends."], "members": [{"member": "e⁻ + SnMe3 → SnMe2⁺ + CH3 + 2 e⁻", "ωB97M-V": 9.32, "PBE0-D3(BJ)": 9.26, "r²SCAN-D4": 9.16, "B2GP-PLYP-D3(BJ)": 9.24, "CCSD(T)": 9.4}, {"member": "e⁻ + SnMe2I → SnMeI⁺ + CH3 + 2 e⁻", "ωB97M-V": 9.69, "PBE0-D3(BJ)": 9.56, "r²SCAN-D4": 9.43, "B2GP-PLYP-D3(BJ)": 9.52, "CCSD(T)": 9.66}, {"member": "e⁻ + SnMeI2 → SnI2⁺ (rearranged) + CH3 + 2 e⁻", "note": "SnI2⁺ has 1 new I–I contact at a bonding distance (3.15 Å). So this value isn't comparable with an intact ion's.", "ωB97M-V": 9.88, "PBE0-D3(BJ)": 9.75, "r²SCAN-D4": 9.68, "B2GP-PLYP-D3(BJ)": 9.65, "CCSD(T)": 9.83}], "agreement": {"margin": 0.05, "all methods": {"on_each_member's_sign": {"agree": 3, "disagree": 0}, "on_each_pair's_order": {"agree": 3, "disagree": 0}}, "PBE0-D3(BJ) against ωB97M-V": {"on_each_member's_sign": {"agree": 3, "disagree": 0}, "on_each_pair's_order": {"agree": 3, "disagree": 0}, "mean_difference": -0.107, "mean_absolute_difference_as_percent_of_the_mean_size": 1.1, "mean_absolute_difference_in_changes_between_members_as_percent_of_their_mean_size": 12.5}, "r²SCAN-D4 against ωB97M-V": {"on_each_member's_sign": {"agree": 3, "disagree": 0}, "on_each_pair's_order": {"agree": 3, "disagree": 0}, "mean_difference": -0.207, "mean_absolute_difference_as_percent_of_the_mean_size": 2.1, "mean_absolute_difference_in_changes_between_members_as_percent_of_their_mean_size": 17.9}, "B2GP-PLYP-D3(BJ) against ωB97M-V": {"on_each_member's_sign": {"agree": 3, "disagree": 0}, "on_each_pair's_order": {"agree": 3, "disagree": 0}, "mean_difference": -0.16, "mean_absolute_difference_as_percent_of_the_mean_size": 1.7, "mean_absolute_difference_in_changes_between_members_as_percent_of_their_mean_size": 26.8}, "CCSD(T) against ωB97M-V": {"on_each_member's_sign": {"agree": 3, "disagree": 0}, "on_each_pair's_order": {"agree": 3, "disagree": 0}, "mean_difference": 0.0, "mean_absolute_difference_as_percent_of_the_mean_size": 0.6, "mean_absolute_difference_in_changes_between_members_as_percent_of_their_mean_size": 23.2}}}, {"quantity": "the threshold at 0 K of dissociative attachment, with the electron on what remains, in eV", "methods_and_checks": ["A threshold is the least energy that an electron has to bring for the parts at rest, with no barrier or resonance calculated, and a negative one means that the step gives out energy. Single points in PySCF, in a triple-zeta basis with diffuse functions (quadruple zeta for CCSD(T)), on ωB97X-D3(BJ) structures, with a shared spin–orbit shift and, unless the value is vertical, zero-point energy. A member may never have been made. Each ion has the lowest form that any start reached. Other isomers weren't searched for, and may lie lower. Thresholds of attachment aren't checked against measurements."], "members": [{"member": "e⁻ + SnMe3 → SnMe2⁻ + CH3", "ωB97M-V": 0.95, "PBE0-D3(BJ)": 0.91, "r²SCAN-D4": 0.72, "B2GP-PLYP-D3(BJ)": 0.87, "CCSD(T)": 0.87}, {"member": "e⁻ + SnMe2I → SnMeI⁻ + CH3", "ωB97M-V": 0.03, "PBE0-D3(BJ)": 0.02, "r²SCAN-D4": -0.13, "B2GP-PLYP-D3(BJ)": -0.03, "CCSD(T)": -0.03}, {"member": "e⁻ + SnMeI2 → SnI2⁻ + CH3", "ωB97M-V": -0.8, "PBE0-D3(BJ)": -0.79, "r²SCAN-D4": -0.92, "B2GP-PLYP-D3(BJ)": -0.85, "CCSD(T)": -0.84}], "agreement": {"margin": 0.05, "all methods": {"on_each_member's_sign": {"agree": 2, "disagree": 0, "too_close_to_tell": 1}, "on_each_pair's_order": {"agree": 3, "disagree": 0}}, "PBE0-D3(BJ) against ωB97M-V": {"on_each_member's_sign": {"agree": 2, "disagree": 0, "too_close_to_tell": 1}, "on_each_pair's_order": {"agree": 3, "disagree": 0}, "mean_difference": -0.0133, "mean_absolute_difference_as_percent_of_the_mean_size": 3.4, "mean_absolute_difference_in_changes_between_members_as_percent_of_their_mean_size": 2.9}, "r²SCAN-D4 against ωB97M-V": {"on_each_member's_sign": {"agree": 2, "disagree": 0, "too_close_to_tell": 1}, "on_each_pair's_order": {"agree": 3, "disagree": 0}, "mean_difference": -0.17, "mean_absolute_difference_as_percent_of_the_mean_size": 28.7, "mean_absolute_difference_in_changes_between_members_as_percent_of_their_mean_size": 6.3}, "B2GP-PLYP-D3(BJ) against ωB97M-V": {"on_each_member's_sign": {"agree": 2, "disagree": 0, "too_close_to_tell": 1}, "on_each_pair's_order": {"agree": 3, "disagree": 0}, "mean_difference": -0.0633, "mean_absolute_difference_as_percent_of_the_mean_size": 10.7, "mean_absolute_difference_in_changes_between_members_as_percent_of_their_mean_size": 1.7}, "CCSD(T) against ωB97M-V": {"on_each_member's_sign": {"agree": 2, "disagree": 0, "too_close_to_tell": 1}, "on_each_pair's_order": {"agree": 3, "disagree": 0}, "mean_difference": -0.06, "mean_absolute_difference_as_percent_of_the_mean_size": 10.1, "mean_absolute_difference_in_changes_between_members_as_percent_of_their_mean_size": 2.3}}}]}